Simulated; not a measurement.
{"formula": "Rb3Sb2Br9", "space_group": "P-3m1", "property": "relaxed structure and ground state", "method": {"name": "PBE", "program": "dft", "in_general": "The crystal is relaxed with density functional theory in a plane-wave PAW code, using PBE, a GGA functional, with spin. DFT starts from a learned potential's guess (PET-MAD or PET-OMat) where that lies near the starting structure, and from the starting structure too where the guess goes far. A few collinear magnetic orders are tried wherever a moment survives, and the relaxation keeps the starting symmetry unless such an order lowers it. All this is at 0 K, for perfectly ordered crystals, without zero-point energy, spin–orbit coupling, a Hubbard U or long-range dispersion forces."}, "values": {"volume_Å3_per_atom": 39.23, "density_g_per_cm3": 3.69, "formation_energy_eV_per_atom": -1.157, "band_gap_eV": 1.94, "least_direct_gap_eV": 1.94, "magnetic_order": "none"}, "structure": {"cell": {"a": 8.028, "c": 9.84}, "sites": [["Rb", "1a", 0, 0, 0], ["Rb", "2d", "1/3", "2/3", 0.3333], ["Sb", "2d", "1/3", "2/3", 0.813], ["Br", "3e", 0.5, 0, 0], ["Br", "6i", 0.1714, 0.8286, 0.6636]], "relaxed_in": "PBE", "starting_structure": "a calculated one from the Materials Project", "before_relaxation": {"space_group": "P-3m1", "cell": {"a": 7.853, "c": 9.705}, "sites": [["Rb", "1a", 0, 0, 0], ["Rb", "2d", "1/3", "2/3", 0.3326], ["Sb", "2d", "1/3", "2/3", 0.8093], ["Br", "3e", 0.5, 0, 0], ["Br", "6i", 0.1687, 0.8313, 0.6597]]}}, "notes_on_the_results": {"notes": ["Relaxed Rb₃Sb₂Br₉: space group P-3m1, 14 atoms in the primitive cell, 39.23 Å³ per atom, 3.69 g/cm³", "Neighbours: Rb1 has 12 Br (6 at 4.01 and 6 at 4.08 Å) [RbBr₁₂ cuboctahedron]. Rb2 has 12 Br (3 at 3.95, 6 at 4.01 and 3 at 4.02 Å) [RbBr₁₂ cuboctahedron]. Sb has 6 Br (3 at 2.69 and 3 at 2.96 Å). Br1 has 2 Sb at 2.96 Å (180° apart) and 4 Rb (2 at 4.01 and 2 at 4.02 Å). Br2 has 1 Sb at 2.69 Å and 4 Rb (1 at 3.95, 2 at 4.01 and 1 at 4.08 Å).", "Formation energy: −1.157 eV per atom, from bcc Rb (space group Im-3m), rhombohedral Sb (space group R-3m) and solid Br₂ (space group Cmce).", "Magnetism: no moments survive from a start with parallel spins.", "Band gap (PBE): 1.94 eV, direct, at Γ."]}, "run_times": {"this_calculation": ["PBE single point (14 atoms, 18 k-points, spin-polarised): 12 s on 4 vCPUs (Intel Xeon).", "PBE relaxation (14 atoms, 18 k-points, 9 steps): 31 s on 4 vCPUs (Intel Xeon).", "PBE relaxation (14 atoms, 100 k-points, 2 steps): 5 s on 16 vCPUs (AMD EPYC).", "PBE single point with band energies, 2 runs (14 atoms, 18 k-points): 17 s (bands at 20 k-points) and 28 s (bands at 50 k-points) on 4 vCPUs (Intel Xeon).", "Together these used 7.2 vCPU-minutes."]}}